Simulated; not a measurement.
{"formula": "TiMn2", "space_group": "P6_3/mmc", "property": "relaxed structure and ground state", "method": {"name": "optB86b-vdW", "program": "VASP 6.6.1", "in_general": "The crystal is relaxed with density functional theory in VASP, a plane-wave PAW code, using optB86b-vdW, a nonlocal van der Waals functional, with spin. DFT starts from a learned potential's guess (PET-MAD or PET-OMat) where that lies near the starting structure, and from the starting structure too where the guess goes far. A few collinear magnetic orders are tried wherever a moment survives, and the relaxation keeps the starting symmetry unless such an order lowers it. All this is at 0 K, for perfectly ordered crystals, without zero-point energy, spin–orbit coupling or a Hubbard U. VASP gives the energies, forces and stresses, and our own optimiser moves the atoms and the cell, with the stress corrected for the finite cutoff."}, "structure": {"cell": {"a": 4.693, "c": 7.763}, "sites": [["Ti", "4f", "1/3", "2/3", 0.063], ["Mn", "2a", 0, 0, 0], ["Mn", "6h", 0.8277, 0.6554, 0.25]], "relaxed_in": "optB86b-vdW", "starting_structure": "a measured one from the Crystallography Open Database", "before_relaxation": {"space_group": "P6_3/mmc", "cell": {"a": 4.833, "c": 7.938}, "sites": [["Ti", "4f", "1/3", "2/3", 0.064], ["Mn", "2a", 0, 0, 0], ["Mn", "6h", 0.8279, 0.6558, 0.25]]}}, "values": {"volume_Å3_per_atom": 12.34, "density_g_per_cm3": 7.08, "formation_energy_eV_per_atom": -0.316, "band_gap_eV": 0.0, "magnetic_order": "none"}, "measured": ["Measured at an unlisted temperature: a = 4.833 Å and c = 7.938 Å (Portugaliae physica 17, 173, 1986; COD 1523418). The relaxed volume is 7.8% smaller. In the measured cell, the relaxed fractional coordinates put every atom within 0.01 Å of its measured place."], "notes_on_the_results": {"notes": ["Relaxed TiMn₂: space group P6_3/mmc, 12 atoms in the primitive cell, 12.34 Å³ per atom, 7.08 g/cm³", "Neighbours: Ti has 12 Mn (3 at 2.75 and 9 at 2.76 Å) and 4 Ti (3 at 2.88 and 1 at 2.90 Å). Mn1 has 6 Mn at 2.39 Å and 6 Ti at 2.75 Å [icosahedron]. Mn2 has 6 Mn (2 at 2.27, 2 at 2.39 and 2 at 2.43 Å) and 6 Ti at 2.76 Å [icosahedron].", "Formation energy: −0.316 eV per atom, from ω-Ti (space group P6/mmm; optB86b-vdW puts this form 11 meV per atom lower than hcp Ti) and antiferromagnetic γ-Mn (space group I4/mmm, not its usual form).", "Magnetism: no moments. No lower state came from starting with parallel or opposed spins. The first, coarse run had moments, which died in the relaxation.", "Band gap (optB86b-vdW): none, so it is a metal. The density of states at the Fermi level, averaged over about 0.1 eV, is 1.40 per eV per atom."]}, "run_times": {"this_calculation": ["The learned potential PET-OMat, first guess at the structure, which DFT may not use (12 atoms): 8 s on 4 vCPUs (Intel Xeon).", "VASP, optB86b-vdW single point, 17 runs (12 atoms): from 2.1 min (192 k-points, light settings) to 19 min (196 k-points, spin-polarised, light settings) on 16 vCPUs, summing to 2.2 h.", "VASP, optB86b-vdW single point, 4 runs (24 atoms, 96 k-points, spin-polarised, light settings): 28 to 74 min each on 32 vCPUs, summing to 3.2 h.", "The learned potential PET-OMat, finite-difference Hessian to precondition DFT's relaxation, 5 runs (12 atoms): 8 to 10 s each on 4 vCPUs, summing to 46 s.", "VASP, optB86b-vdW relaxation, 5 runs (12 atoms): from 7.8 min (405 k-points, 3 steps) to 30 min (144 k-points, spin-polarised, 6 steps) on 16 vCPUs, summing to 1.8 h.", "VASP, optB86b-vdW single point, with its SCF unconverged, 2 runs (24 atoms, 96 k-points, spin-polarised, light settings): 82 min to 2.4 h each on 32 vCPUs (AMD EPYC).", "VASP, check of an input that wasn't run, unfinished: 2 s on 32 vCPUs (AMD EPYC).", "VASP, optB86b-vdW single point with band energies (12 atoms, 405 k-points, bands at 88 k-points): 8.3 min on 16 vCPUs (AMD EPYC).", "Together these used 288 vCPU-hours."]}}